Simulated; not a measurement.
{"series": "Al(EtCp)Cl2* → Al(EtCp)Cl* + Cl* (EtCp is ethylcyclopentadienyl, C7H9), on the clean faces of conductors", "what_changes": "the face", "about": "These values are gathered from the members' own records, and the series may have further members that aren't given here. A pair of members is compared in the methods that have both. The methods disagree on it if two put it in opposite orders, each by more than any stated margin, and it's otherwise too close to tell if one is within that margin. Signs are counted likewise. A percentage is null where the mean size is within the margin. Agreement between methods doesn't show that they're right.", "quantities": [{"quantity": "the reaction's energy, in eV", "methods_and_checks": ["Plane-wave PAW DFT. rev-vdW-DF2 made the structures and vibrations, from starts that learned potentials proposed, and r²SCAN+rVV10, optB88-vdW and RPBE are single points on those structures. optB88-vdW is close kin to rev-vdW-DF2, so their agreement shows little, and RPBE has no dispersion, so it binds large fragments too weakly. A star marks what is adsorbed. Each fragment is alone in its cell on a clean face, where a film that grows is crowded and rough. Energies are electronic, with no zero-point energy unless they say so. Against 9 binding energies of H, O and small molecules on Ru, Rh and Ir, derived from measurements, the mean absolute error was 0.33 eV (29% of the mean size) in rev-vdW-DF2, 0.49 (43%) in r²SCAN+rVV10, 0.33 (29%) in optB88-vdW and 0.29 (25%) in RPBE. In rev-vdW-DF2, all of them were too strong. RPBE's error is mostly that of NH₃ and two alkanes, which it binds too weakly or not at all. In rev-vdW-DF2, 7 differences between them of over 0.2 eV (0.61 on average) were 25% off, and 100% had the right sign. So rev-vdW-DF2 missed our pass mark (0.2 eV and 25%, with differences under 50% off and 85% right in sign). Trends between faces are barely tested. No measured case had a halogen, a precursor or a large ligand, or was on Mo or a compound. In all 26 whole reactions that were checked against tabulated enthalpies (of metal halides, carbonyls and RuO₄), all four methods put the way from the gaseous precursor to the film too far uphill, by a mean 1.6 to 1.9 eV a molecule (47% to 57% of the mean size). Their spread doesn't show this error, and how it's shared among the steps is unknown."], "members": [{"member": "CoAl(110)", "note": "Al(EtCp)Cl2* has a ring that lies on the slab, and holds its Al by only one carbon, so it's well on the way to splitting. Al(EtCp)Cl* has a ring that lies on the slab, and holds its Al by only one carbon, so it's well on the way to splitting.", "rev-vdW-DF2": -0.14, "r²SCAN+rVV10": -0.18, "optB88-vdW": -0.08, "RPBE": -0.16}, {"member": "IrAl(110)", "note": "Al(EtCp)Cl2* has a ring that lies on the slab, and holds its Al by only one carbon, so it's well on the way to splitting. Al(EtCp)Cl* has a ring that lies on the slab, and holds its Al by only one carbon, so it's well on the way to splitting.", "rev-vdW-DF2": 0.04, "r²SCAN+rVV10": 0.05, "optB88-vdW": 0.09, "RPBE": -0.01}, {"member": "NiAl(100)", "note": "Al(EtCp)Cl2* has a ring that lies on the slab, and holds its Al by only one carbon, so it's well on the way to splitting. Al(EtCp)Cl* has a ring that lies on the slab, and holds its Al by only one carbon, so it's well on the way to splitting.", "rev-vdW-DF2": -0.15, "r²SCAN+rVV10": 0.02, "optB88-vdW": -0.18, "RPBE": 0.09}, {"member": "NiAl(110)", "rev-vdW-DF2": 0.18, "r²SCAN+rVV10": 0.06, "optB88-vdW": 0.27, "RPBE": 0.2}, {"member": "Ni₂Al₃(10-11)", "rev-vdW-DF2": -0.13, "r²SCAN+rVV10": -0.15, "optB88-vdW": -0.08, "RPBE": 0.0}, {"member": "RuAl(100)", "rev-vdW-DF2": 0.39, "r²SCAN+rVV10": 0.35, "optB88-vdW": 0.36, "RPBE": 0.04}, {"member": "RuAl(110)", "note": "Al(EtCp)Cl2* has a ring that lies on the slab, and holds its Al by only one carbon, so it's well on the way to splitting. Al(EtCp)Cl* has a ring that lies on the slab, and holds its Al by only one carbon, so it's well on the way to splitting.", "rev-vdW-DF2": 0.16, "r²SCAN+rVV10": 0.22, "optB88-vdW": 0.22, "RPBE": 0.12}], "agreement": {"margin": 0.05, "all methods but RPBE": {"on_each_member's_sign": {"agree": 5, "disagree": 0, "too_close_to_tell": 2}, "on_each_pair's_order": {"agree": 14, "disagree": 2, "too_close_to_tell": 5}}, "all methods": {"on_each_member's_sign": {"agree": 3, "disagree": 1, "too_close_to_tell": 3}, "on_each_pair's_order": {"agree": 7, "disagree": 6, "too_close_to_tell": 8}}, "r²SCAN+rVV10 against rev-vdW-DF2": {"on_each_member's_sign": {"agree": 5, "disagree": 0, "too_close_to_tell": 2}, "on_each_pair's_order": {"agree": 14, "disagree": 0, "too_close_to_tell": 7}, "mean_difference": 0.00286, "mean_absolute_difference_as_percent_of_the_mean_size": 38.7, "mean_absolute_difference_in_changes_between_members_as_percent_of_their_mean_size": 43.9}, "optB88-vdW against rev-vdW-DF2": {"on_each_member's_sign": {"agree": 6, "disagree": 0, "too_close_to_tell": 1}, "on_each_pair's_order": {"agree": 17, "disagree": 0, "too_close_to_tell": 4}, "mean_difference": 0.0357, "mean_absolute_difference_as_percent_of_the_mean_size": 31.1, "mean_absolute_difference_in_changes_between_members_as_percent_of_their_mean_size": 21.6}, "RPBE against rev-vdW-DF2": {"on_each_member's_sign": {"agree": 3, "disagree": 1, "too_close_to_tell": 3}, "on_each_pair's_order": {"agree": 9, "disagree": 3, "too_close_to_tell": 9}, "mean_difference": -0.01, "mean_absolute_difference_as_percent_of_the_mean_size": 71.4, "mean_absolute_difference_in_changes_between_members_as_percent_of_their_mean_size": 85.9}}}, {"quantity": "the barrier, as the rise from the reactants to the highest of them, the top and the products, in eV", "methods_and_checks": ["Plane-wave PAW DFT. rev-vdW-DF2 made the structures and vibrations, from starts that learned potentials proposed, and r²SCAN+rVV10, optB88-vdW and RPBE are single points on those structures. optB88-vdW is close kin to rev-vdW-DF2, so their agreement shows little, and RPBE has no dispersion, so it binds large fragments too weakly. A star marks what is adsorbed. Each fragment is alone in its cell on a clean face, where a film that grows is crowded and rough. Energies are electronic, with no zero-point energy unless they say so. Against 15 barriers of small molecules on Ru, Rh, Ir and NiAl, derived from measurements (three are those of functionals that match molecular beams, one of them RPBE), the mean absolute error was 0.41 eV (46% of the mean size) in rev-vdW-DF2, 0.50 (55%) in r²SCAN+rVV10, 0.35 (39%) in optB88-vdW and 0.16 (18%) in RPBE. On average rev-vdW-DF2 put the 7 from the gas 0.56 eV (77%) too low, the 5 splittings on the surface 0.29 eV (31%) too low and the 3 recombinations 0.28 eV (22%) too high. In rev-vdW-DF2, 29 differences between them of over 0.2 eV (0.87 on average) were 58% off, and 86% had the right sign. So rev-vdW-DF2 missed our pass mark (0.2 eV and 25%, with differences under 50% off and 85% right in sign). RPBE met it. Trends between faces are barely tested. No measured case had a halogen, a precursor or a large ligand, or was on Mo or a silicide. In all 26 whole reactions that were checked against tabulated enthalpies (of metal halides, carbonyls and RuO₄), all four methods put the way from the gaseous precursor to the film too far uphill, by a mean 1.6 to 1.9 eV a molecule (47% to 57% of the mean size). Their spread doesn't show this error, and how it's shared among the steps is unknown."], "members": [{"member": "CoAl(110)", "note": "Al(EtCp)Cl2* has a ring that lies on the slab, and holds its Al by only one carbon, so it's well on the way to splitting. Al(EtCp)Cl* has a ring that lies on the slab, and holds its Al by only one carbon, so it's well on the way to splitting.", "rev-vdW-DF2": 0.08, "r²SCAN+rVV10": 0.09, "optB88-vdW": 0.11, "RPBE": 0.11}, {"member": "IrAl(110)", "note": "Al(EtCp)Cl2* has a ring that lies on the slab, and holds its Al by only one carbon, so it's well on the way to splitting. Al(EtCp)Cl* has a ring that lies on the slab, and holds its Al by only one carbon, so it's well on the way to splitting.", "rev-vdW-DF2": 0.43, "r²SCAN+rVV10": 0.46, "optB88-vdW": 0.45, "RPBE": 0.4}, {"member": "NiAl(100)", "note": "Al(EtCp)Cl2* has a ring that lies on the slab, and holds its Al by only one carbon, so it's well on the way to splitting. Al(EtCp)Cl* has a ring that lies on the slab, and holds its Al by only one carbon, so it's well on the way to splitting.", "rev-vdW-DF2": 0.33, "r²SCAN+rVV10": 0.54, "optB88-vdW": 0.27, "RPBE": 0.39}, {"member": "NiAl(110)", "rev-vdW-DF2": 0.23, "r²SCAN+rVV10": 0.21, "optB88-vdW": 0.27, "RPBE": 0.22}, {"member": "Ni₂Al₃(10-11)", "rev-vdW-DF2": 0.22, "r²SCAN+rVV10": 0.25, "optB88-vdW": 0.26, "RPBE": 0.48}, {"member": "RuAl(100)", "note": "On a rigid slab the saddle has no imaginary mode, so its lowest one is left out of the rates.", "rev-vdW-DF2": 0.39, "r²SCAN+rVV10": 0.35, "optB88-vdW": 0.36, "RPBE": 0.19}, {"member": "RuAl(110)", "note": "Al(EtCp)Cl2* has a ring that lies on the slab, and holds its Al by only one carbon, so it's well on the way to splitting. Al(EtCp)Cl* has a ring that lies on the slab, and holds its Al by only one carbon, so it's well on the way to splitting.", "rev-vdW-DF2": 0.41, "r²SCAN+rVV10": 0.46, "optB88-vdW": 0.43, "RPBE": 0.46}], "agreement": {"margin": 0.05, "all methods but RPBE": {"on_each_member's_sign": {"agree": 7, "disagree": 0}, "on_each_pair's_order": {"agree": 12, "disagree": 3, "too_close_to_tell": 6}}, "all methods": {"on_each_member's_sign": {"agree": 7, "disagree": 0}, "on_each_pair's_order": {"agree": 8, "disagree": 6, "too_close_to_tell": 7}}, "r²SCAN+rVV10 against rev-vdW-DF2": {"on_each_member's_sign": {"agree": 7, "disagree": 0}, "on_each_pair's_order": {"agree": 14, "disagree": 3, "too_close_to_tell": 4}, "mean_difference": 0.0386, "mean_absolute_difference_as_percent_of_the_mean_size": 18.7, "mean_absolute_difference_in_changes_between_members_as_percent_of_their_mean_size": 57.2}, "optB88-vdW against rev-vdW-DF2": {"on_each_member's_sign": {"agree": 7, "disagree": 0}, "on_each_pair's_order": {"agree": 15, "disagree": 0, "too_close_to_tell": 6}, "mean_difference": 0.00857, "mean_absolute_difference_as_percent_of_the_mean_size": 11.5, "mean_absolute_difference_in_changes_between_members_as_percent_of_their_mean_size": 28.3}, "RPBE against rev-vdW-DF2": {"on_each_member's_sign": {"agree": 7, "disagree": 0}, "on_each_pair's_order": {"agree": 10, "disagree": 4, "too_close_to_tell": 7}, "mean_difference": 0.0229, "mean_absolute_difference_as_percent_of_the_mean_size": 30.6, "mean_absolute_difference_in_changes_between_members_as_percent_of_their_mean_size": 101.9}}}]}